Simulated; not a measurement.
{"step": "cyclo[CH(SiCl3)CHCHCHCH]* → (Cp)* + SiCl3*", "abbreviations": {"Cp": "cyclopentadienyl, C5H5"}, "face": "NbSi₂(10-12)", "about": "Part of a network of reactions for the thermal atomic layer deposition of NbSi2 on itself. The slab was cut from the crystal at rev-vdW-DF2's lattice (a = 4.810, c = 6.607 Å), and is 7.6 Å thick, with its lowest 52% of atoms held and Si outermost. In rev-vdW-DF2 it had the lowest surface energy, by only 1 to 3%, of 24 endings of 6 low-index faces that aren't polar, each in its smallest cell, at chemical potentials midway between those of the film's equilibria with its two neighbouring solids. In rev-vdW-DF2's tests of this slab with Cl, CO and an adatom, a finer k-mesh than the energies' moved an energy of adsorption by up to 0.006 eV (0.5%), a wider cell (where the site was the same) by 0.01 eV (1.0%), and more held layers by 0.03 eV (2.5%), where the percentages are of those energies' mean size.", "method": "Plane-wave PAW DFT in our DFT code. rev-vdW-DF2 made the structures and vibrations, from starts that learned potentials proposed, and r²SCAN+rVV10, optB88-vdW and RPBE are single points on those structures. optB88-vdW is close kin to rev-vdW-DF2, so their agreement shows little, and RPBE has no dispersion, so it binds large fragments too weakly. A star marks what is adsorbed. Each fragment is alone in its cell on a clean face, where a film that grows is crowded and rough. Energies are electronic, with no zero-point energy unless they say so. The slab is Nb27Si60, with its lowest 45 atoms held, in a cell of 1.53 nm² by 27.5 Å, with a dipole correction. Its k-mesh is 2×2 shifted for structures and 3×3 shifted for energies, which are extrapolated from a Gaussian smearing of 0.2 eV. Each energy had a search for lower electronic states. rev-vdW-DF2's also tested for a magnet, and the other methods have spin only where it found one. Wavenumbers are with the slab held still, so by the reduced mass the stretch of a bond to one of its atoms is too low, by up to about half where that atom is much the lighter. Reactants and products are each at their lowest found, and apart, from runs that aren't among those timed here. For a metal complex that any cycle doses, a whole silane, H2, O2, O3 and N2O, that is only among the forms in which it lands from the gas. Free molecules and solids were relaxed in rev-vdW-DF2 too, in cells and meshes of their own, and each method has one cutoff for them and the slab. Atoms count as bonded within 1.22 times the sum of their covalent radii plus 0.1 Å, and hollows of different stacking aren't told apart.", "search": "The learned potential PET-MAD began 18 scans and 40 guesses with the bonds half made, and refined the lowest, which it also tried at 24 other places. Another learned potential climbed from 32 copies of the lowest tops. DFT tried 2 of the lowest paths, and a lower one may exist. Moves between sites and conformers are taken to be faster than the step. One calculator jumped between all these structures, which is the likely cause of any warning on its trajectory's energy.", "known_errors": ["Against 15 barriers of small molecules on Ru, Rh, Ir and NiAl, derived from measurements (three are those of functionals that match molecular beams, one of them RPBE), the mean absolute error was 0.41 eV (46% of the mean size) in rev-vdW-DF2, 0.50 (55%) in r²SCAN+rVV10, 0.35 (39%) in optB88-vdW and 0.16 (18%) in RPBE. On average rev-vdW-DF2 put the 7 from the gas 0.56 eV (77%) too low, the 5 splittings on the surface 0.29 eV (31%) too low and the 3 recombinations 0.28 eV (22%) too high. In rev-vdW-DF2, 29 differences between them of over 0.2 eV (0.87 on average) were 58% off, and 86% had the right sign. So rev-vdW-DF2 missed our pass mark (0.2 eV and 25%, with differences under 50% off and 85% right in sign). RPBE met it. Trends between faces are barely tested. No measured case had a halogen, a precursor or a large ligand, or was on Mo or a silicide.", "A random 162 steps were searched again on PET-MAD alone, about three times as hard and from another seed. In rev-vdW-DF2 its top was over 0.1 eV lower (about 14% of a typical barrier) in 24, and that much higher in 11. Only 10 of the lower ones were converged saddles that lead to the products, and those were at most 0.5 eV lower.", "As a test of the program alone, VASP made r²SCAN+rVV10 single points on the same structures for 1099 steps of smaller fragments without spin. Its barriers differed from our DFT code's by a mean 0.004 eV (0.6% of their mean size), and by at most 0.03."], "outcome": "The top is a saddle that was converged on DFT's forces, with a negative curvature along its mode. DFT relaxations from its two sides gave the structures before and after it. Those could stop at 0.05 eV/Å, so either may be a shelf and no true minimum.", "top_above_the_reactants_eV": {"rev-vdW-DF2": 1.44, "r²SCAN+rVV10": 1.72, "optB88-vdW": 1.44, "RPBE": 1.84, "range": "0.40 eV, 25% of their mean size (0.28 eV without RPBE)"}, "top_above_the_free_molecule_eV": {"rev-vdW-DF2": 0.05, "r²SCAN+rVV10": 0.16, "optB88-vdW": 0.07, "RPBE": 1.81, "range": "1.76 eV, 337% of their mean size (0.11 eV without RPBE)", "signs": "agree"}, "reaction_energy_eV": {"rev-vdW-DF2": -0.27, "r²SCAN+rVV10": -0.1, "optB88-vdW": -0.21, "RPBE": -0.03, "range": "0.24 eV, 157% of their mean size (0.17 eV without RPBE)", "signs": "too near zero to tell"}, "rates": {"about": "By transition-state theory, at kT/h over the highest in free energy of the top and the two sides, with no tunnelling, diffusion or count of equivalent paths. Where two fragments meet, a constant is per site, and is to be multiplied by both coverages. The adsorbate's atoms vibrate harmonically on a rigid slab, with imaginary modes and those under 50 cm⁻¹ raised to that, which understates the entropy of what is loosely bound.", "°C": [200, 300, 400], "forward": {"rev-vdW-DF2_zero_point_change_to_the_top_eV": -0.08, "rev-vdW-DF2_prefactor_over_the_top_at_300_°C_per_s": "4.5e+12", "log10_rate_constant_per_s": {"rev-vdW-DF2": [-1.9, 0.7, 2.5], "r²SCAN+rVV10": [-4.9, -1.8, 0.4], "optB88-vdW": [-2.0, 0.6, 2.5], "RPBE": [-6.2, -2.8, -0.5], "range": [4.3, 3.5, 3.0], "range_without_RPBE": [3.0, 2.5, 2.1]}}, "backward": {"rev-vdW-DF2_zero_point_change_to_the_top_eV": -0.03, "rev-vdW-DF2_prefactor_over_the_top_at_300_°C_per_s": "2.9e+11", "log10_rate_constant_per_s": {"rev-vdW-DF2": [-6.3, -3.2, -1.1], "r²SCAN+rVV10": [-7.5, -4.2, -1.9], "optB88-vdW": [-5.8, -2.8, -0.7], "RPBE": [-8.0, -4.6, -2.3], "range": [2.2, 1.8, 1.6], "range_without_RPBE": [1.7, 1.4, 1.2]}}, "from_the_gas": {"about": "Of an ideal gas that is trapped at every collision, and then either leaves or takes this step, on 15 sites a nm².", "collisions_per_site_and_s_at_10_Pa": [5700.0, 5200.0, 4800.0], "log10_chance_per_collision": {"rev-vdW-DF2": [-6.9, -6.8, -6.7], "r²SCAN+rVV10": [-8.1, -7.7, -7.5], "optB88-vdW": [-7.1, -6.9, -6.8], "RPBE": [-25.7, -22.3, -19.8], "range": [18.8, 15.5, 13.1], "range_without_RPBE": [1.2, 0.9, 0.8]}}}, "in_rev-vdW-DF2": {"apart": {"cyclo[CH(SiCl3)CHCHCHCH]*": "C to 1 Si (×2); C to 1 Nb (×2)", "(Cp)*": "C to 1 Nb (×2); C to 1 Si", "SiCl3*": "Si to 1 Nb; Cl to 1 Nb"}, "along_the_path": {"before": {"eV_against_the_top_on_the_structures_mesh": -0.67, "parting_Si2–C5_Å": 1.89, "bonded": "C to 1 Si; C to 1 Nb"}, "top": {"eV_against_the_top_on_the_structures_mesh": 0.0, "parting_Si2–C5_Å": 2.02, "bonded": "Si to 1 Si; C to 1 Nb (×2); H to 1 Nb; C to 1 Si"}, "after": {"eV_against_the_top_on_the_structures_mesh": -1.25, "parting_Si2–C5_Å": 3.88, "bonded": "Si to 1 Si; C to 1 Si; C to 1 Nb"}}, "at_the_top": {"bonds_to_the_slab_Å": {"Si2–Si(s)": [2.84], "C5–Nb(s)": [2.65], "H6–Nb(s)": [2.22], "C11–Si(s)": [1.95], "C13–Nb(s)": [2.36]}, "own_bonds_Å": {"Cl1–Si2": 2.08, "Si2–Cl3": 2.13, "Si2–Cl4": 2.09, "Si2–C5": 2.02, "C5–H6": 1.16, "C5–C7": 1.49, "C7–C9": 1.36, "C9–C11": 1.47, "C5–C13": 1.49, "C11–C13": 1.52}, "bader_charge_e": -1.06, "bader_charges_e": {"Cl1": -0.73, "Si2": 2.41, "Cl3": -0.72, "Cl4": -0.73, "C5": -0.52, "C7": -0.05, "C9": -0.01, "C11": -0.56, "C13": -0.29}, "work_function_eV": {"clean": 4.98, "with_it": 5.14}, "d_band_centre_of_the_bonded_atoms_when_clean_eV": 0.61, "largest_move_of_a_slab_atom_Å": 0.18, "wavenumbers_cm-1": "72i 24 29 63 92 105 127 146 162 187 204 249 266 299 358 428 449 521 572 644 725 760 790 796 906 910 932 943 1002 1022 1073 1091 1190 1210 1243 1320 1517 2324 2958 2965 3094 3119", "structure_Å": "Cl1 0.00 0.00 3.36; Si2 -0.76 1.70 2.41; Cl3 -2.84 1.26 2.43; Cl4 -0.85 3.31 3.75; C5 0.95 2.32 1.51; H6 1.11 1.41 0.81; C7 2.13 2.51 2.40; H8 2.56 1.70 2.99; C9 2.55 3.80 2.38; H10 3.40 4.19 2.95; C11 1.73 4.62 1.48; H12 1.31 5.53 1.94; C13 0.75 3.65 0.86; H14 -0.28 4.03 0.79; Si(s) -1.15 1.38 -0.38; Nb(s) 1.36 2.50 -1.10; Si(s) 2.34 5.08 -0.31"}}, "notes": ["cyclo[CH(SiCl3)CHCHCHCH]* is taken as it lands from the gas, with no full bond from its Si to the slab. A form with one may be much lower, and may be the one in which it lands on another face."], "run_times": ["a search for a fragment's poses with the learned potential PET-MAD (101 atoms): 733 s on 16 vCPUs (AMD EPYC).", "a search for a step's saddles with the learned potential PET-MAD (101 atoms): 1,442 s on 16 vCPUs (AMD EPYC).", "rev-vdW-DF2 search for a saddle and its ends in our DFT code, with the learned potential PET-MAD choosing the steps, 2 runs (101 atoms): 845 to 1,055 s each on 16 vCPUs (AMD EPYC, Intel Xeon).", "rev-vdW-DF2 relaxation of a slab in our DFT code (87 atoms): 33 s on 16 vCPUs (AMD EPYC).", "rev-vdW-DF2 single point on a slab in our DFT code, with a search for lower electronic states, 3 runs (87 to 101 atoms): 26 to 355 s each on 16 vCPUs (AMD EPYC).", "r²SCAN+rVV10 single point on a slab in our DFT code, with a search for lower electronic states, 2 runs (87 to 101 atoms): 167 to 202 s each on 16 vCPUs (AMD EPYC).", "optB88-vdW single point on a slab in our DFT code, with a search for lower electronic states, 2 runs (87 to 101 atoms): 63 to 99 s each on 16 vCPUs (AMD EPYC, Intel Xeon).", "RPBE single point on a slab in our DFT code, with a search for lower electronic states, 2 runs (87 to 101 atoms): 48 to 49 s each on 16 vCPUs (AMD EPYC).", "searches for saddles and their ends with a learned potential, and not DFT (101 atoms): 21 s on one shared H100.", "rev-vdW-DF2 force constants of an adsorbate by finite differences in our DFT code, 3 runs (101 atoms): 427 to 573 s each on 16 vCPUs (AMD EPYC, Intel Xeon)."]}